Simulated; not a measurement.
{"formula": "CaHAsO4·2H2O", "space_group": "Cc", "property": "Seebeck coefficient against doping and temperature", "of": {"carriers": "holes"}, "method": {"name": "Boltzmann equation at a constant relaxation time, on r²SCAN's bands with spin–orbit coupling and without rVV10", "program": "The DFT code and BoltzTraP2 26.3.1", "known_error": "In our only tests with gaps over 1 eV in r²SCAN, on three oxides and TiCoSb, whose gaps reach 2.2 eV, it fell short of all 14 measured coefficients, typically by a third."}, "notes": ["BoltzTraP2 interpolated the bands from 101 k-points that symmetry leaves distinct, and misses further points near the edges by about 1 meV.", "Each mass is that of one parabolic band with as many holes and the same conductivity or Seebeck coefficient.", "While one sign of carrier conducts, the coefficient depends on how the relaxation time changes with energy, and not on its length. The second set of values has scattering in proportion to the density of states, which in doped crystals missed measurements by more, nearly always falling short, and sometimes had the wrong sign.", "Doping only moves the Fermi level in the static crystal's bands, which is crude at 10²¹ per cm³. Phonon drag and polarons are left out, and whether the crystal can be so doped or so heated isn't calculated.", "The remaining notes are on the crystal's structure and ground state.", "The gap in r²SCAN+rVV10 is typically 20 to 30% too narrow, by our tests."], "caution": "Some of these results are doubtful; see the notes after them.", "values": {"net_doping_per_cm3": [1e+18, 1e+19, 1e+20, 1e+21], "seebeck_coefficient_microvolt_per_K": {"300 K": [766, 568, 369, 170], "600 K": [812, 613, 415, 215], "900 K": [842, 644, 446, 246]}, "seebeck_coefficient_with_scattering_by_density_of_states_microvolt_per_K": {"300 K": [756, 557, 358, 159], "600 K": [801, 603, 404, 204], "900 K": [832, 634, 436, 237]}, "seebeck_coefficient_by_axis_microvolt_per_K": {"best conducting": {"300 K": [763, 564, 366, 164], "600 K": [800, 601, 403, 201], "900 K": [823, 624, 426, 225]}, "second": {"300 K": [775, 576, 378, 182], "600 K": [834, 636, 437, 239], "900 K": [870, 672, 473, 275]}, "third": {"300 K": [814, 616, 418, 220], "600 K": [917, 719, 521, 325], "900 K": [966, 768, 570, 372]}}, "conductivity_over_relaxation_time_1e18_per_ohm_m_s": {"300 K": [0.0025, 0.025, 0.25, 2.3], "600 K": [0.0017, 0.017, 0.17, 1.6], "900 K": [0.0012, 0.012, 0.12, 1.1]}, "conductivity_over_relaxation_time_by_axis_1e18_per_ohm_m_s": {"best conducting": {"300 K": [0.0054, 0.054, 0.53, 4.9], "600 K": [0.0034, 0.034, 0.34, 3.1], "900 K": [0.0023, 0.023, 0.23, 2.1]}, "second": {"300 K": [0.002, 0.02, 0.2, 1.9], "600 K": [0.0015, 0.015, 0.15, 1.5], "900 K": [0.0013, 0.013, 0.13, 1.2]}, "third": {"300 K": [5.5e-05, 0.00055, 0.0055, 0.056], "600 K": [6.8e-05, 0.00068, 0.0068, 0.07], "900 K": [8.6e-05, 0.00086, 0.0086, 0.089]}}, "fermi_level_below_the_valence_band_top_eV": {"300 K": [-0.19, -0.13, -0.07, 0.0], "600 K": [-0.41, -0.29, -0.17, -0.05], "900 K": [-0.66, -0.48, -0.3, -0.11]}, "conductivity_mass_in_electron_masses": {"300 K": [11, 11, 11, 12], "600 K": [17, 17, 17, 18], "900 K": [23, 23, 23, 24]}, "seebeck_mass_in_electron_masses": {"300 K": [8.3, 8.3, 8.2, 7.3], "600 K": [5.9, 5.9, 5.8, 5.5], "900 K": [5.0, 5.0, 4.9, 4.7]}, "highest_power_factor_over_relaxation_time_1e10_W_per_m_K2_s": {"300 K": 6.6, "600 K": 7.2, "900 K": 7.0}, "doping_at_that_power_factor_per_cm3": {"300 K": 8e+20, "600 K": 1e+21, "900 K": 1e+21}, "seebeck_coefficient_at_that_power_factor_microvolt_per_K": {"300 K": 190, "600 K": 215, "900 K": 246}, "gap_of_these_bands_eV": 5.08}, "structure": {"cell": {"a": 6.506, "b": 15.32, "c": 5.922, "beta": 121.09}, "sites": [["Ca", "4a", 0, 0.1714, 0], ["H", "4a", 0.0929, 0.4337, 0.1073], ["H", "4a", 0.2487, 0.0095, 0.3468], ["H", "4a", 0.2353, 0.085, 0.5176], ["H", "4a", 0.2625, 0.4899, 0.7695], ["H", "4a", 0.2982, 0.3344, 0.9051], ["As", "4a", 0.4806, 0.1753, 0.9844], ["O", "4a", 0.0878, 0.2792, 0.3113], ["O", "4a", 0.2363, 0.374, 0.7485], ["O", "4a", 0.2505, 0.0737, 0.3628], ["O", "4a", 0.2514, 0.4466, 0.2585], ["O", "4a", 0.2633, 0.1012, 0.8289], ["O", "4a", 0.374, 0.2494, 0.109]], "relaxed_in": "r²SCAN+rVV10", "starting_structure": "a measured one from the Crystallography Open Database"}, "ground_state": {"method": "r²SCAN+rVV10", "program": "dft", "energy_above_hull_meV_per_atom": 1, "magnetic_order": "none"}, "notes_on_the_results": {"notes": ["The holes are so heavy that they may hop rather than move in bands, which the calculation assumes.", "The bands have a gap of 5.08 eV, against a gap of 5.08 eV without spin–orbit coupling.", "Within 0.3 eV of their top, the valence bands have maxima at the zone-boundary point k = (0, 1, 0) (one valley), at the zone-boundary point k = (0.5, 0.5, 0) (one valley, 0.10 eV lower), at a point near k = (0, 0.42, 0) (2 valleys, 0.24 eV lower), at Γ (one valley, 0.28 eV lower) and further off at other points. Here k is in the reciprocal axes of the conventional cell. Valleys with a barrier of under 15 meV between them count as one.", "The values without an axis are for grains of all orientations side by side. In so low a symmetry the axes are the conductivity's principal ones, which are found anew at each doping and temperature. It can conduct under 5% as well along the third as it does at best, so the coefficient there is of little use.", "The highest power factor is sought among the dopings of 10¹⁷ to 10²¹ per cm³ that give the coefficient the carriers' own sign, and leave the Fermi level within 0.5 eV of the gap. At 600 and 900 K it is still rising at one of those limits.", "The remaining notes are on the crystal's structure and ground state.", "Learned potentials relaxed some other structures of this formula and put them higher, and DFT didn't calculate them, so one may still be lower."]}, "run_times": {"this_property": ["r²SCAN single point (26 atoms, 40 k-points): 20 s on 4 vCPUs (AMD EPYC).", "r²SCAN single point (26 atoms, 168 k-points): 15 s on 16 vCPUs (AMD EPYC).", "r²SCAN single point with band energies, 2 runs (26 atoms, 40 k-points): 9 s (bands at 20 k-points) and 18 s (bands at 92 k-points) on 16 vCPUs (AMD EPYC).", "r²SCAN single point with band energies (26 atoms, 40 k-points, bands at 15 k-points): 25 s on 4 vCPUs (AMD EPYC).", "r²SCAN+SOC single point with band energies, 3 runs (26 atoms, 40 k-points): from 19 s (bands at 5 k-points) to 65 s (bands at 70 k-points) on 16 vCPUs (Intel Xeon), summing to 2.1 min.", "BoltzTraP2, band interpolation and Boltzmann transport (26 atoms, 30 bands, 101 irreducible k-points): 13 s on 4 vCPUs (AMD EPYC).", "BoltzTraP2, band interpolation and search for valleys (26 atoms, 30 bands, 101 irreducible k-points): 5 s on 4 vCPUs (AMD EPYC).", "Together these used 50 vCPU-minutes."]}}